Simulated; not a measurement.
{"material": "GaN with Y on 8.33% of the cation sites, as a (0001) film at -1% biaxial strain", "wanted": "its permittivity, stiffness and piezoelectric constants", "series": ["GaN with 4 X on cation sites, in a cell of 48 formula units, as a film at -1% strain: the element X changes", "Wurtzites with 4 Y on cation sites, in a cell of 48 formula units, as a film at -1% strain: the host changes", "GaN with 4 Y on cation sites, in a cell of 48 formula units, as a film: the strain changes", "GaN with n Y on cation sites, in a cell of 48 formula units, as a film at -1% strain: the number n changes"], "method": "Plane-wave PAW DFT in our DFT code, at 0 K, in a neutral periodic cell of 48 formula units, Ga44Y4N48, with a smooth cutoff centred at 570 eV (510 in HSE06). Structures were searched with the learned potential PET-MAD, and relaxed on the forces of r²SCAN+rVV10. The cations are in one fixed quasi-random arrangement. The film is a bulk cell with no surfaces, whose plane is held at this strain from the same composition's stress-free wurtzite phase (positive is tensile). Its height is free. Values in r²SCAN, PBEsol and LDA are each relaxed again in that functional, on its own lattice. Gaps are between the last filled and the first empty level on four k-points that include Γ, after a search for lower electronic states, and HSE06's are on the r²SCAN+rVV10 structures. Optical permittivities and Born charges are by perturbation theory, on k-points that our DFT code refines. The ions' harmonic response, the stiffness and the Berry phases are by finite differences on a shifted 2×2×2 k-mesh.", "definitions": "Permittivities are relative and at fixed strain, stiffnesses are at fixed field, and piezoelectric constants are the proper ones. All are those of one domain, with no part from moving walls, hopping defects or a change of phase. Axis 3 is c, from a cation to the anion that it bonds along c, and the tensors are averaged about it. d33f = e33/C33 and e31f = e31 − e33·C13/C33 are a clamped film's, kt² = e33²/(e33² + ε₀·ε33·C33), and the sound speed is the longitudinal one at open circuit. Stiffnesses are the slopes of the stress in the strained state, and C13 is that of σ3. The effective polar frequency is that at which one vibration with all the Born charges' strength would give the ions' part of the permittivity. The shifts are means along axis 3, for a field or a strain along it, and linearity is tested only there. Coordinations are Hoppe's effective ones.", "known_errors": ["Mean errors of r²SCAN+rVV10 against measurements at room temperature, with marks that were set beforehand: undoped wurtzites' stiffness, 5% on 15 values (mark 10%); undoped wurtzites' piezoelectric constants, 17% on 6 values (mark 20%); undoped wurtzites' static permittivity, 8% on 5 values (mark 15%); d33 in wurtzite alloys other than AlScN, 57% on 4 values (mark 30%), which misses; their gain in d33, 37% on 6 changes with doping (mark 50%); wurtzites' optical permittivity, 12% on 11 values (mark 10%) and 37% on 5 changes with doping (mark 50%), which misses.", "For GaN alone, the sizes were off by these amounts: static permittivity +0 to +1% (2 values); stiffness −2 to +5% (5 values); optical permittivity +1% (1 value).", "Most alloys' measured values are films' or resonators', and laboratories differ by up to about half, so that error may not all be the method's. Strained films, GaN's piezoelectric constants and hosts other than AlN, GaN and ZnO weren't checked against measurements.", "Against denser k-meshes, in three alloys, the semilocal permittivities, stiffnesses and e33 moved by 0.2% at most, and the shears' e by under 2%.", "In 8 polar cells VASP, along our DFT code's patterns of shifts, differed on average by 12.6% in the ions' part of ε33, 1.2% in e33 and 0.3% in C33.", "In 12 nitride alloys, the standard deviation between two or three quasi-random arrangements was 0 to 8% in e33, 1 to 12% in d33f and 0 to 5% in ε33."], "phases": {"wurtzite": {"static_permittivity_33": {"r²SCAN+rVV10": 11.34, "r²SCAN": 11.44, "PBEsol": 11.99, "LDA": 11.52}, "static_permittivity_11": {"r²SCAN+rVV10": 9.88, "r²SCAN": 9.93, "PBEsol": 10.44, "LDA": 10.08}, "optical_permittivity_33": {"r²SCAN+rVV10": 5.73, "r²SCAN": 5.72, "PBEsol": 6.24, "LDA": 6.06}, "optical_permittivity_11": {"r²SCAN+rVV10": 5.52, "r²SCAN": 5.51, "PBEsol": 6.0, "LDA": 5.83}, "e33_C_per_m2": {"r²SCAN+rVV10": 0.96, "r²SCAN": 0.9, "PBEsol": 0.92, "LDA": 1.0}, "e31_C_per_m2": {"r²SCAN+rVV10": -0.6, "r²SCAN": -0.57, "PBEsol": -0.58, "LDA": -0.62}, "e15_C_per_m2": {"r²SCAN+rVV10": -0.39, "r²SCAN": -0.36, "PBEsol": -0.37, "LDA": -0.4}, "d33f_pm_per_V": {"r²SCAN+rVV10": 2.74, "r²SCAN": 2.59, "PBEsol": 2.79, "LDA": 2.83}, "e31f_C_per_m2": {"r²SCAN+rVV10": -0.91, "r²SCAN": -0.85, "PBEsol": -0.89, "LDA": -0.96}, "thickness_coupling_kt2_percent": {"r²SCAN+rVV10": 2.6, "r²SCAN": 2.2, "PBEsol": 2.4, "LDA": 2.7}, "C33_GPa": {"r²SCAN+rVV10": 350, "r²SCAN": 347, "PBEsol": 331, "LDA": 353}, "C11_GPa": {"r²SCAN+rVV10": 335, "r²SCAN": 332, "PBEsol": 317, "LDA": 336}, "C12_GPa": {"r²SCAN+rVV10": 149, "r²SCAN": 144, "PBEsol": 140, "LDA": 151}, "C13_GPa": {"r²SCAN+rVV10": 115, "r²SCAN": 111, "PBEsol": 109, "LDA": 119}, "C44_GPa": {"r²SCAN+rVV10": 83, "r²SCAN": 84, "PBEsol": 78, "LDA": 82}, "sound_speed_along_c_km_per_s": {"r²SCAN+rVV10": 7.68, "r²SCAN": 7.65, "PBEsol": 7.47, "LDA": 7.63}, "gap_eV": {"r²SCAN+rVV10": 2.43, "r²SCAN": 2.43, "PBEsol": 1.97, "LDA": 2.18, "HSE06": 3.3}, "lattice_constants_A": {"r²SCAN+rVV10": [3.199, 5.245], "r²SCAN": [3.207, 5.255], "PBEsol": [3.203, 5.254], "LDA": [3.174, 5.208]}, "what_explains_them_in_r²SCAN+rVV10": {"c_over_a": 1.639, "mean_u": 0.3763, "least_and_most_buckling_of_a_column_A": [0.51, 0.7], "volume_per_cation_site_A3": 23.25, "density_g_per_cm3": 6.095, "by_element": {"Ga": {"coordination": 4.0, "bond_A": 1.943, "bader_charge_e": 1.66, "born_charge_11_33_e": [2.64, 2.78], "shift_against_N_pm_per_MV_per_cm": 0.23, "shift_against_N_pm_per_percent_of_strain": 0.7}, "Y": {"coordination": 4.0, "bond_A": 2.189, "bader_charge_e": 1.99, "born_charge_11_33_e": [3.24, 3.44], "shift_against_N_pm_per_MV_per_cm": 0.44, "shift_against_N_pm_per_percent_of_strain": 3.39}, "N": {"coordination": 3.9, "bond_A": 1.951, "bader_charge_e": -1.68, "born_charge_11_33_e": [-2.69, -2.83]}}, "mean_stress_in_the_plane_GPa": -4.0, "effective_polar_frequency_11_33_per_cm": [548, 509], "ions'_part_of_the_permittivity_33": {"linear": 5.6, "between fields of ±1 MV/cm": 5.61}, "with_the_ions_clamped": {"e33_C_per_m2": -0.91, "C33_GPa": 438}, "ions'_part_of_e33_C_per_m2": {"linear": 1.87, "between strains of ±0.5%": 1.87}}}}, "changes": {"from": "GaN with Y on 8.33% of the cation sites, as a (0001) film at 0% biaxial strain", "the wurtzite phase's static permittivity along c": {"r²SCAN+rVV10": -0.23, "r²SCAN": -0.23, "PBEsol": -0.27, "LDA": -0.26, "methods_agree_on_the_sign": "yes"}, "the wurtzite phase's e33, in C/m²": {"r²SCAN+rVV10": -0.17, "r²SCAN": -0.16, "PBEsol": -0.18, "LDA": -0.18, "methods_agree_on_the_sign": "yes"}, "the wurtzite phase's d33 with its plane clamped, in pm/V": {"r²SCAN+rVV10": -0.65, "r²SCAN": -0.64, "PBEsol": -0.72, "LDA": -0.69, "methods_agree_on_the_sign": "yes"}, "the wurtzite phase's thickness coupling kt², in %": {"r²SCAN+rVV10": -1.0, "r²SCAN": -1.0, "PBEsol": -1.0, "LDA": -1.1, "methods_agree_on_the_sign": "yes"}, "the wurtzite phase's C33, in GPa": {"r²SCAN+rVV10": 17, "r²SCAN": 18, "PBEsol": 18, "LDA": 19, "methods_agree_on_the_sign": "yes"}}, "r²SCAN+rVV10_structure_of_the_wurtzite_phase": {"cell_A": [[9.598, 0.0, 0.0], [0.0, 11.083, 0.0], [0.0, 0.0, 10.49]], "fractional_positions": {"Ga": "0.9989 0.0022 0.0001; 0.1649 0.2506 0.9986; 0.0017 0.1672 0.2506; 0.1582 0.4151 0.2466; 0.9943 0.9996 0.5002; 0.1600 0.2515 0.5001; 0.9997 0.1672 0.7494; 0.1633 0.4182 0.7537; 0.9980 0.5007 0.9997; 0.1642 0.7495 0.0002; 0.0023 0.6673 0.2501; 0.1602 0.9157 0.2456; 0.9933 0.4983 0.5012; 0.1587 0.7538 0.5000; 0.0008 0.6651 0.7497; 0.1620 0.9157 0.7564; 0.3321 0.0003 0.0021; 0.5004 0.2469 0.0056; 0.3293 0.1718 0.2469; 0.5063 0.4083 0.2486; 0.5066 0.2449 0.4947; 0.3305 0.1607 0.7537; 0.3307 0.5020 0.0103; 0.4961 0.7524 0.9945; 0.3289 0.6779 0.2478; 0.5013 0.9206 0.2444; 0.5057 0.7537 0.5067; 0.3277 0.6703 0.7523; 0.5010 0.9170 0.7553; 0.6686 0.0007 0.9993; 0.8338 0.2491 0.9998; 0.6702 0.1639 0.2497; 0.8365 0.4107 0.2508; 0.6748 0.9972 0.4991; 0.8336 0.2487 0.4995; 0.6688 0.1591 0.7482; 0.8388 0.4153 0.7513; 0.6691 0.4968 0.0022; 0.8383 0.7532 0.9966; 0.8388 0.9209 0.2493; 0.6772 0.4984 0.5043; 0.8357 0.7504 0.5057; 0.6717 0.6697 0.7516; 0.8362 0.9174 0.7507", "Y": "0.3342 0.9995 0.4949; 0.5004 0.4105 0.7523; 0.3298 0.5035 0.4809; 0.6660 0.6700 0.2486", "N": "0.0006 0.0050 0.1852; 0.1640 0.2516 0.1836; 0.9982 0.1638 0.4381; 0.1408 0.4082 0.4289; 0.0004 0.0017 0.6879; 0.1674 0.2506 0.6892; 0.9998 0.1673 0.9358; 0.1662 0.4179 0.9420; 0.9963 0.5018 0.1856; 0.1629 0.7503 0.1849; 0.9977 0.6633 0.4384; 0.1444 0.9115 0.4289; 0.0003 0.4991 0.6882; 0.1629 0.7530 0.6879; 0.0005 0.6655 0.9354; 0.1644 0.9165 0.9428; 0.3297 0.0031 0.1929; 0.5014 0.2433 0.1897; 0.3305 0.1882 0.4295; 0.5239 0.4080 0.4364; 0.3297 0.9945 0.7055; 0.4992 0.2244 0.6783; 0.3328 0.1676 0.9408; 0.4964 0.4162 0.9612; 0.3332 0.5021 0.2033; 0.4819 0.7617 0.1755; 0.3336 0.6960 0.4321; 0.5238 0.9096 0.4281; 0.3173 0.5089 0.6906; 0.4994 0.7503 0.6943; 0.3304 0.6663 0.9393; 0.5009 0.9197 0.9403; 0.6702 0.9997 0.1849; 0.8359 0.2465 0.1869; 0.6721 0.1613 0.4357; 0.8344 0.4132 0.4371; 0.6691 0.9944 0.6870; 0.8322 0.2490 0.6873; 0.6666 0.1673 0.9363; 0.8343 0.4147 0.9372; 0.6712 0.4828 0.1844; 0.8526 0.7612 0.1800; 0.6689 0.6650 0.4582; 0.8353 0.9135 0.4368; 0.6851 0.5072 0.6882; 0.8377 0.7527 0.6918; 0.6676 0.6668 0.9427; 0.8342 0.9191 0.9360"}}, "run_times": ["one phase's search with PET-MAD, and its r²SCAN+rVV10 relaxations in our DFT code (96 atoms): 141 s on 4 vCPUs (AMD EPYC).", "one phase's search with PET-MAD, and its r²SCAN+rVV10 relaxations in our DFT code (96 atoms): 112 s on 8 vCPUs (AMD EPYC).", "one phase's r²SCAN+rVV10 relaxations in our DFT code as a clamped film, with starts and steps from PET-MAD (96 atoms): 165 s on 8 vCPUs (Intel Xeon).", "r²SCAN+rVV10 relaxations and responses to fields and strains, for 1 phase, in our DFT code (96 atoms): 9,862 s on 16 vCPUs (Intel Xeon).", "the phases relaxed again in r²SCAN, in our DFT code, with steps from PET-MAD (96 atoms): 66 s on 8 vCPUs (AMD EPYC).", "r²SCAN relaxations and responses to fields and strains, for 1 phase, in our DFT code (96 atoms): 8,035 s on 16 vCPUs (Intel Xeon).", "the phases relaxed again in PBEsol, in our DFT code, with steps from PET-MAD (96 atoms): 62 s on 8 vCPUs (Intel Xeon).", "PBEsol relaxations and responses to fields and strains, for 1 phase, in our DFT code (96 atoms): 2,202 s on 16 vCPUs (AMD EPYC).", "the phases relaxed again in LDA, in our DFT code, with steps from PET-MAD (96 atoms): 205 s on 8 vCPUs (Intel Xeon).", "LDA relaxations and responses to fields and strains, for 1 phase, in our DFT code (96 atoms): 3,417 s on 16 vCPUs (AMD EPYC 9755).", "HSE06 single points in our DFT code, with a search for lower electronic states (96 atoms): 13 s on one H100."]}